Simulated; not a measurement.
{"formula": "Ba3Si4P6", "space_group": "P2_1/m", "property": "point defect", "of": {"defect": "As on P's site", "site": ["P", "2e", 0.1036, 0.25, 0.413]}, "method": {"name": "HSE06 supercell at one k-point, with the atoms held where r²SCAN left them after a search in PBEsol, and corrected for its size", "program": "VASP 6.6.1, with our DFT code for the band gap and the permittivities, and pydefect 0.10.1 for the correction", "known_error": "This sort of defect wasn't checked systematically, but donors' levels deeper than 0.1 eV were 0.3 eV from measured ones on average, and anion vacancies' 0.5 eV."}, "notes": ["An electron that might trap itself beside it wasn't sought. Only the nearest neighbours are listed, so longer bonds may be left out."], "structure": {"cell": {"a": 7.548, "b": 7.334, "c": 11.597, "beta": 99.36}, "sites": [["Ba", "2e", 0.0016, 0.25, 0.0062], ["Ba", "2e", 0.4124, 0.25, 0.6481], ["Ba", "2e", 0.9083, 0.25, 0.6371], ["Si", "2e", 0.3228, 0.25, 0.2974], ["Si", "2e", 0.8261, 0.25, 0.2974], ["Si", "4f", 0.4773, 0.5785, 0.9097], ["P", "2e", 0.1036, 0.25, 0.413], ["P", "2e", 0.6031, 0.25, 0.4133], ["P", "4f", 0.2024, 0.5022, 0.8178], ["P", "4f", 0.2936, 0.0023, 0.1822]], "relaxed_in": "r²SCAN", "starting_structure": "a measured one from the Crystallography Open Database"}, "values": {"host_band_gap_eV": 1.08, "stable_charges": [0], "transition_levels": []}, "ground_state": {"method": "r²SCAN", "program": "our DFT code", "energy_above_hull_meV_per_atom": 0, "magnetic_order": "none"}, "notes_on_the_results": {"notes": ["Charges from +2 to −2 were calculated, in a supercell of 52 atoms whose images lie 10.5 Å apart. There, at one mean-value k-point, away from Γ, VASP relaxed 17 defect structures with PBEsol, and then, with r²SCAN, the best at each charge that the defect held. A relaxation stops, often at its first step in the second functional, once it is predicted to gain under 4 meV more in the first or 8 meV in the second, and that gain is counted. One that runs out of steps may have up to 50 meV left. The size correction (after Kumagai and Oba) uses a static permittivity of 15 to 92 by axis. Of three sites it is on the one that is lowest at a charge of 0, by 0.12 and 0.15 eV in PBEsol. Its other charges were started only there, and on another site its levels may differ. Of the four sites that P has, only three were calculated.", "VASP then ran HSE06 on two of the defect's structures and on the perfect cell, with the atoms held. Those are the states that were stable in r²SCAN or might become so, and the hybrid hasn't tested any other charge. The valence-band top is the perfect cell's highest level, moved by r²SCAN's step from its k-point to the true top, and the gap of 1.1 eV is HSE06's by our DFT code.", "The defect is neutral at every Fermi level, with no level found in the gap. No positive state was found to be stable in the gap (though the crossing (+1/0) lies only 0.25 eV inside the valence band). No negative state was found to be stable in the gap.", "Counting from the valence-band top, the study from r²SCAN's energies, in the same gap, has no level in the gap.", "At a charge of 0, it has 2 Si at 2.39 Å, where P had 2 Si at 2.29 Å.", "The remaining notes are on the crystal's structure and ground state.", "At its size, the gap in r²SCAN is typically 20 to 40% too narrow, by our tests, and can be under half the real one."]}, "run_times": {"this_property": ["Our DFT code, r²SCAN single point (26 atoms, 18 k-points): 10 s on 4 vCPUs (Intel Xeon 6975P-C).", "Our DFT code, HSE06 single point with band energies (26 atoms, 24 k-points, bands at 1 k-point): 2.7 min on 32 vCPUs (Intel Xeon).", "Our DFT code, r²SCAN single point with band energies (26 atoms, 32 k-points, bands at 4 k-points): 23 s on 4 vCPUs (Intel Xeon Platinum 8488C).", "Our DFT code, r²SCAN DFPT Γ-point phonons, permittivity and Born charges with their ground state (26 atoms, 60 k-points, further k-points of its own for the field's response): 5.7 min on 16 vCPUs (AMD EPYC).", "Our DFT code, r²SCAN DFPT Γ-point phonons with their ground state (26 atoms, 224 k-points): 13 s on one H100 GPU.", "pydefect, finite-size charge corrections, 19 runs: 2 to 5 s each on 4 vCPUs (AMD EPYC), summing to 60 s.", "Its runs, timed or not, include those on the perfect crystal, and the semilocal search for the defect's structures."]}}